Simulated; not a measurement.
{"formula": "ScNb2O6", "space_group": "P2_1/c", "property": "surface energy and work function", "of": {"face": "(1 0 0)", "termination": "O, with Nb at 0.87 Å beneath it as cut"}, "method": {"name": "r²SCAN on a slab", "program": "dft", "known_error": "In our r²SCAN tests, work functions were 0.2 eV too low on average and up to 0.7 (37 faces of 16 crystals), and five elements' mean surface energies within 21% of measurement; compounds' are untested."}, "notes": ["The surface stress is rough: in our test on one face of a metal, it went from 0.8 to 1.9 N/m with the mesh and the thickness.", "The cut breaks 14.7 Nb–O (2.08 Å) bonds per nm², for the two new faces together.", "The slab is bare and stoichiometric. A learned potential (PET-OMat) chose its cut and starting positions, from which r²SCAN relaxed it. A reconstruction may have been missed, and no other thickness was tried.", "The remaining notes are on the crystal's structure and ground state.", "Without a U, r²SCAN can turn an insulating oxide or halide with moments into a metal.", "r²SCAN can give a metal moments that are too large, or that the real one lacks, and can choose the wrong order."], "caution": "Some of these results are doubtful; see the notes after them.", "structure": {"cell": {"a": 7.879, "b": 4.77, "c": 5.701, "beta": 94.07}, "sites": [["Sc", "2a", 0, 0, 0], ["Nb", "4e", 0.3274, 0.0049, 0.3434], ["O", "4e", 0.1099, 0.1883, 0.3058], ["O", "4e", 0.244, 0.7057, 0.5552], ["O", "4e", 0.4377, 0.1971, 0.6391]], "relaxed_in": "r²SCAN", "starting_structure": "a calculated one from the Open Quantum Materials Database", "slab": {"atoms": 36, "thickness_A": 15.7, "surface_cell": {"a": 4.77, "b": 5.7, "gamma": 90.0}}}, "values": {"surface_energy_J_per_m2": 1.13, "work_function_eV": 3.75, "tensile_surface_stress_averaged_over_directions_N_per_m": -1.1, "outer_atoms_move_out_from_slab_middle_A": {"O": -0.08}}, "ground_state": {"method": "r²SCAN", "program": "dft", "energy_above_hull_meV_per_atom": 46, "magnetic_order": "ferromagnetic", "kind_of_order_is_decided_in_this_method": false}, "notes_on_the_results": {"notes": ["The slab loses the crystal's weak moments, of up to 0.22 μB, so its energy is counted from the crystal without them. A run can lose moments even where they would lower its energy, so a slab with moments may be lower.", "The slab has a gap of 0.18 eV, at whose middle the Fermi level is taken.", "The remaining notes are on the crystal's structure and ground state.", "The magnetic order is undecided, since the lowest states are too close to rank with confidence."]}, "run_times": {"this_property": ["The learned potential PET-OMat, first guess at the structure, which DFT may not use (18 atoms): 8 s on 4 vCPUs (AMD EPYC).", "The learned potential PET-OMat, screening and relaxations of candidate slabs, 4 runs: from 1.8 min (at most 96 atoms, 1 face) to 5.4 min (at most 172 atoms, 3 faces) on 16 vCPUs (AMD EPYC), summing to 14 min.", "r²SCAN relaxation in a fixed cell (72 atoms, 20 k-points, spin-polarised, cell with vacuum, 9 steps): 11 s on one H100 GPU.", "r²SCAN single point, 2 runs (spin-polarised): 6 s (18 atoms, 960 k-points) and 9 s (72 atoms, 48 k-points, cell with vacuum) on one H100 GPU.", "r²SCAN relaxation in a fixed cell, 4 runs (36 atoms, spin-polarised, cell with vacuum): from 62 s (40 k-points, 6 steps) to 2.0 min (56 k-points, 9 steps) on 16 vCPUs (AMD EPYC), summing to 6.4 min.", "r²SCAN single point, 6 runs: from 36 s (18 atoms, 1,008 k-points) to 71 s (18 atoms, 1,080 k-points, spin-polarised) on 16 vCPUs (AMD EPYC), summing to 4.8 min.", "r²SCAN single point with band energies, 2 runs (36 atoms, cell with vacuum): 52 s (120 k-points, bands at 28 k-points) and 69 s (84 k-points, bands at 22 k-points) on 16 vCPUs (AMD EPYC).", "Together these used 7.2 vCPU-hours and 25 s of an H100.", "These runs were for 3 cuts of its faces together."]}}